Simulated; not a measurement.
{"formula": "BeGaAlSe4", "space_group": "I-4", "property": "orbital make-up of the electronic states", "method": {"name": "r²SCAN, with Löwdin's projections of the states", "program": "our DFT code", "known_error": "In our tests on 61 crystals, our DFT code and VASP agreed within 0.05 eV on a centre and 1 point on a share nine times in ten, but another choice of orbitals often changes a share by 10 to 60% of itself, and typically moves a centre by 0.1 eV, or by 0.3 for an early metal's d and 0.7 for a metal's p."}, "notes": ["Our DFT code projects the states on free atoms' orbitals, made orthogonal by Löwdin's method, and our own script averages over energy, so counts and shares are approximate.", "A shell's centre is the mean energy of the middle 80% of its filled states, over all its element's atoms, and its marks are the means around their 10% and 90% points. Its count includes its share of the bonds, so a formally empty shell has one too.", "Energies are from the valence-band top, and states are counted down to −17 eV. A shell may have gaps between its marks, so its centre is a mean and needn't be a level. Weight in a distant band can pull a mark far out, and the centre too.", "The shares of the highest filled and the lowest empty state are means over any states that are degenerate with them. Those within 0.3 eV can differ, since a flatter band nearby can outweigh that state.", "The rest of the states lies in shells that aren't named, such as most elements' outer s, or in no orbital, as between the atoms.", "These states are calculated without spin–orbit coupling, which would split Se 4p.", "The remaining notes are on the crystal's structure and ground state.", "The gap in r²SCAN is typically 20 to 30% too narrow, by our tests."], "structure": {"cell": {"a": 5.38, "c": 10.846}, "sites": [["Be", "2a", 0, 0, 0], ["Ga", "2c", 0, 0.5, 0.25], ["Al", "2b", 0, 0, 0.5], ["Se", "8g", 0.2264, 0.2507, 0.8753]], "relaxed_in": "r²SCAN", "starting_structure": "a calculated one, made by putting other elements into a structure from the Materials Project or the Crystallography Open Database and relaxing it with the learned potential PET-OMat"}, "values": {"filled_shells": {"Ga 4s": {"electrons_per_atom": 1.0, "centre_eV": -6.87, "lower_mark_eV": -13.2, "upper_mark_eV": -4.1}, "Ga 4p": {"electrons_per_atom": 1.7, "centre_eV": null, "lower_mark_eV": null, "upper_mark_eV": -1.4}, "Al 3p": {"electrons_per_atom": 1.6, "centre_eV": null, "lower_mark_eV": null, "upper_mark_eV": -1.6}, "Se 4p": {"electrons_per_atom": 4.5, "centre_eV": -2.4, "lower_mark_eV": -5.2, "upper_mark_eV": -0.5}}, "shares_within_0.3_eV_of_the_valence_band_top_percent": {"Se 4p": 93, "Ga 4p": 1, "Al 3p": 1, "the rest": 5}, "shares_within_0.3_eV_of_the_conduction_band_bottom_percent": {"Ga 4s": 40, "Se 4p": 37, "Al 3p": 6, "Ga 4p": 2, "the rest": 15}, "shares_of_the_highest_filled_state_percent": {"Se 4p": 95, "Ga 4p": 1, "Al 3p": 1, "the rest": 4}, "shares_of_the_lowest_empty_state_percent": {"Ga 4s": 44, "Se 4p": 37, "Al 3p": 6, "the rest": 14}}, "ground_state": {"method": "r²SCAN", "program": "our DFT code", "energy_above_hull_meV_per_atom": 3, "magnetic_order": "none"}, "notes_on_the_results": {"notes": ["Part of Ga 4p lies far down, among the s bands, which pull its lower mark down to −12.7 eV, and can pull its centre too, which comes out at −5.16 eV, so neither is given as a value.", "Part of Al 3p lies far down, among the s bands, which pull its lower mark down to −12.9 eV, and can pull its centre too, which comes out at −5.45 eV, so neither is given as a value."]}, "run_times": {"this_property": ["Our DFT code, r²SCAN single point with density of states (7 atoms, 5×5×5 k-mesh, 12×12×12 k-mesh for the density of states): 22 s on 16 vCPUs (Intel Xeon)."]}}